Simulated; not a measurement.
{"material": "amorphous SiO₂/largely crystalline HfO₂ with an oxide layer of 50% Tm and 50% Zr", "family": "dipole layers between amorphous silica and largely crystalline hafnia", "design": {"dopant": "Tm", "codopant": "Zr", "share": 50}, "added_cations_1e14_per_cm2": {"Tm": 3.63, "Zr": 3.63}, "method": "Learned potentials made this structure. NEP89 quenched the two films, and PET-MAD relaxed them, and then, with every mass set to 25 u, melted the middle of the stack at 5000 K, held it at 3200 K for 4.5 ps, cooled it to 1400 K in 9 ps and then to 100 K, and relaxed it. r²SCAN in our DFT code at 500 eV (PAW, Γ point, dipole correction) then relaxed it for up to 12 steps, towards 0.12 eV/Å. Atoms tagged 0 stayed where the potentials put them, and those tagged 2 moved as one body. The undoped stacks' and crystalline oxides' values were calculated beforehand in our DFT code, with the same PAW files. A threshold shift is the vacuum step of a blank, which is the same stack with a layer of HfO₂, less this stack's. The learned potential is poor for open 4f shells, so it melted Lu in place of Tm, and only the DFT relaxation tells the two apart. There Tm is trivalent, with its 4f electrons held in the core, so their levels are left out of the gap.", "check_against_measurements": "This method missed its check: for six elements, differences between mean shifts were 0.32 V off, where 0.25 was allowed and predicting no change gives 0.44. That supports a large change's direction, and not its size. The other quantities are unchecked. No measured shift was compared for Tm. No measured shift was compared for Zr.", "limits": "There is no silicon channel, gate metal or fixed charge, and the layer was put at the interface by hand. The potentials have no explicit long-range electrostatics. PET-MAD's energies favour large dipoles more than r²SCAN's do, so it probably exaggerates differences between layers. The slab's free faces can set its gap. The melt's height is fixed by an assumed volume for each oxide, which the added thickness mostly repeats.", "note": "This is one small glass. Its step scatters from glass to glass by 0.6 to 1.2 V, depending on the layer, so only the mean of many is a prediction. A state's shares are as our DFT code divides it among the atoms, and another division would give other shares.", "caution": "Some of these results are doubtful; see the notes after them.", "zero_of_the_shifts": "The blank only adds HfO₂ to HfO₂, which should shift nothing, yet its vacuum step lies 0.26 ± 0.05 V from that of the stack with no layer, for an unknown cause. So the zero of these shifts is unsure by about that much, and those from the blank were mostly more negative than the measured ones. This layer's mean shift is negative from the blank and positive from the stack with no layer, so the calculation doesn't show which way it moves a threshold.", "threshold_shift_of_all_cells_V": {"mean": -0.135, "standard_error": 0.071, "cells": 128, "mean_from_the_stack_with_no_layer": 0.13}, "r2SCAN": {"vacuum_step_hafnia_less_silica_eV": -2.046, "slab_gap_eV": 3.761, "highest_filled_state_shares": {"O": 0.94, "Si": 0.04, "Hf": 0.0, "Zr": 0.0, "Tm": 0.01}, "lowest_empty_state_shares": {"O": 0.41, "Si": 0.0, "Hf": 0.44, "Zr": 0.14, "Tm": 0.01}, "threshold_shift_V": 0.369, "largest_force_left_eV_per_angstrom": 0.084, "dopants": {"Tm": {"effective_coordination_number": 4.98, "oxygen_bond_angstrom": 2.179, "share_of_its_oxygens_on_Si": 0.53, "share_of_its_oxygens_on_Hf": 0.33}, "Zr": {"effective_coordination_number": 4.89, "oxygen_bond_angstrom": 2.072, "share_of_its_oxygens_on_Si": 0.35, "share_of_its_oxygens_on_Hf": 0.55}}, "Si_O_Si_bridges": 42, "oxygens_on_one_Si": 12, "O_O_bonds": 0}, "structure_from_the_learned_potentials": {"cell_angstrom": [10.5, 10.5, 29.0], "elements": "O O O O Si O O Si Si Si O O Si O O O O Si Si O O O O O Si Si O Si O O O O O Si Si Si O Si Si Si Si O O O O O O Si O O O O O O O O O O Si Si Si O O Si O O Si O O O Si O O O Hf O O Hf O O O Hf O O Hf O Hf Hf O O O O Hf Hf Hf O O O Hf Hf O O O O O O O Hf Hf Hf Hf O O Hf Hf O O O O Hf O O Hf Hf O Hf O Hf O O O Hf O O O O O O Hf O O O O O O Zr Tm O Tm O Zr Zr O O O Zr O O O O O O O O Tm Tm", "tags": "0100101111100111011011101001101010000000011100100110101000010000011011102121121212222122211211122112222222111111122211111211211212121212222212111111111111111111111111", "positions_angstrom": [[6.782, 2.084, 7.42], [9.524, 8.142, 10.59], [2.41, 1.189, 8.217], [6.141, 0.869, 5.18], [2.933, 7.977, 12.693], [6.708, 7.78, 6.449], [4.272, 7.798, 11.739], [8.96, 2.256, 11.026], [9.861, 4.874, 9.676], [10.359, 8.214, 11.995], [9.682, 7.827, 15.346], [4.824, 8.987, 5.301], [7.979, 6.825, 6.867], [2.293, 2.957, 11.904], [4.844, 6.077, 9.774], [2.433, 6.967, 20.199], [10.348, 5.186, 8.102], [2.56, 0.344, 9.591], [8.307, 7.369, 9.809], [9.706, 1.882, 7.823], [1.364, 0.919, 10.505], [1.526, 8.102, 11.82], [8.598, 5.815, 10.067], [5.014, 4.557, 7.617], [5.281, 0.991, 11.143], [10.426, 5.354, 6.487], [1.465, 5.712, 6.035], [1.222, 1.764, 11.838], [2.232, 9.318, 9.19], [2.702, 5.34, 8.312], [0.557, 5.078, 10.782], [10.083, 3.88, 5.93], [9.101, 3.44, 9.931], [9.359, 0.531, 8.657], [7.016, 2.098, 5.807], [4.957, 0.007, 5.908], [5.346, 5.989, 5.359], [6.513, 0.741, 8.277], [1.21, 9.049, 7.94], [5.143, 7.518, 5.968], [9.977, 2.309, 6.276], [6.786, 7.689, 10.393], [9.851, 9.474, 12.791], [0.909, 4.228, 14.165], [9.336, 6.486, 5.991], [7.905, 10.429, 8.296], [3.876, 0.458, 10.475], [2.366, 6.455, 7.186], [0.948, 1.643, 5.941], [5.77, 10.446, 12.23], [6.186, 1.183, 9.8], [7.331, 5.355, 7.056], [7.628, 7.825, 13.559], [8.602, 1.874, 5.467], [3.908, 3.596, 9.842], [1.222, 7.476, 7.731], [6.362, 3.542, 5.407], [3.753, 7.246, 6.832], [2.174, 0.802, 6.621], [5.478, 6.872, 11.031], [5.979, 4.816, 6.337], [10.334, 9.829, 8.216], [5.356, 10.391, 7.506], [4.13, 4.898, 8.934], [1.809, 9.721, 6.593], [4.903, 2.434, 11.879], [3.778, 3.51, 11.455], [3.577, 0.885, 5.801], [9.275, 0.88, 10.21], [3.502, 4.953, 12.107], [8.934, 7.038, 14.157], [8.545, 7.534, 8.186], [7.625, 5.551, 21.993], [2.34, 4.011, 19.565], [2.373, 6.67, 22.29], [8.661, 7.684, 17.792], [9.289, 2.408, 15.335], [9.375, 1.419, 22.291], [7.746, 0.118, 14.885], [7.623, 8.077, 21.801], [0.856, 1.98, 17.808], [4.123, 4.086, 23.39], [4.115, 2.83, 21.807], [5.874, 8.043, 23.753], [2.373, 1.421, 22.291], [8.185, 5.668, 14.65], [5.875, 6.669, 22.285], [4.123, 9.336, 23.388], [2.376, 5.236, 23.82], [3.757, 1.864, 17.89], [6.181, 9.322, 19.292], [0.62, 8.077, 21.804], [7.699, 0.467, 19.434], [4.111, 2.677, 19.686], [0.518, 2.773, 19.655], [5.877, 5.235, 23.813], [0.622, 2.827, 21.809], [0.878, 6.782, 18.213], [9.509, 5.799, 18.229], [5.875, 1.419, 22.29], [9.374, 2.792, 23.761], [2.371, 8.043, 23.759], [5.874, 10.483, 23.816], [2.375, 10.485, 23.817], [4.123, 0.304, 21.998], [7.623, 2.827, 21.806], [2.508, 2.231, 15.398], [0.743, 8.236, 19.684], [7.639, 1.657, 16.265], [0.572, 3.193, 15.831], [7.356, 3.772, 19.667], [5.389, 4.106, 19.348], [7.588, 5.586, 18.848], [0.624, 9.332, 23.388], [7.624, 9.331, 23.386], [9.375, 10.482, 23.818], [1.2, 0.889, 13.15], [2.265, 1.494, 20.11], [3.893, 7.224, 17.916], [2.208, 0.382, 18.143], [2.93, 4.671, 16.816], [7.624, 0.302, 21.999], [4.13, 3.165, 16.095], [7.631, 7.779, 19.598], [9.373, 8.04, 23.756], [9.565, 9.301, 16.682], [9.588, 4.184, 19.558], [7.626, 4.085, 23.386], [5.798, 6.94, 20.222], [9.373, 5.234, 23.815], [5.094, 4.591, 15.038], [0.624, 4.084, 23.393], [8.841, 9.412, 19.865], [5.873, 2.794, 23.758], [7.62, 2.437, 18.237], [0.624, 0.3, 21.998], [0.626, 5.549, 22.0], [2.373, 2.794, 23.763], [9.376, 6.668, 22.286], [4.115, 8.079, 21.804], [9.363, 1.55, 20.171], [4.123, 5.553, 21.998], [2.565, 6.746, 13.742], [9.565, 6.907, 20.142], [10.37, 4.599, 16.938], [4.37, 8.273, 19.631], [9.401, 0.845, 13.578], [6.023, 5.918, 12.216], [2.137, 0.187, 14.82], [0.485, 9.562, 18.129], [6.235, 5.96, 14.172], [2.58, 5.688, 18.47], [8.129, 0.066, 17.473], [5.94, 1.57, 20.173], [10.298, 2.5, 11.983], [1.504, 5.187, 12.595], [5.778, 2.036, 15.916], [7.951, 1.895, 12.199], [2.929, 9.719, 16.612], [5.358, 7.661, 14.953], [2.616, 9.428, 19.525], [10.066, 6.821, 12.926], [3.239, 9.14, 13.813], [0.17, 0.02, 15.538], [6.324, 9.403, 13.877], [3.452, 7.731, 15.714]]}, "structure_after_r2SCAN": {"cell_angstrom": [10.5, 10.5, 29.0], "elements": "O O O O Si O O Si Si Si O O Si O O O O Si Si O O O O O Si Si O Si O O O O O Si Si Si O Si Si Si Si O O O O O O Si O O O O O O O O O O Si Si Si O O Si O O Si O O O Si O O O Hf O O Hf O O O Hf O O Hf O Hf Hf O O O O Hf Hf Hf O O O Hf Hf O O O O O O O Hf Hf Hf Hf O O Hf Hf O O O O Hf O O Hf Hf O Hf O Hf O O O Hf O O O O O O Hf O O O O O O Zr Tm O Tm O Zr Zr O O O Zr O O O O O O O O Tm Tm", "tags": "0100101111100111011011101001101010000000011100100110101000010000011011102121121212222122211211122112222222111111122211111211211212121212222212111111111111111111111111", "positions_angstrom": [[6.782, 2.084, 7.42], [9.606, 8.164, 10.503], [2.41, 1.189, 8.217], [6.141, 0.869, 5.18], [3.015, 8.022, 12.549], [6.708, 7.78, 6.449], [4.34, 7.799, 11.624], [8.938, 2.301, 11.0], [9.864, 4.884, 9.658], [10.457, 8.25, 11.886], [9.998, 7.896, 15.192], [4.824, 8.987, 5.301], [7.979, 6.825, 6.867], [2.29, 3.018, 11.795], [4.901, 6.042, 9.774], [2.268, 6.919, 19.804], [10.348, 5.186, 8.102], [2.567, 0.33, 9.57], [8.351, 7.384, 9.797], [9.706, 1.882, 7.823], [1.329, 0.952, 10.39], [1.615, 8.2, 11.695], [8.627, 5.838, 10.1], [5.014, 4.557, 7.617], [5.274, 0.956, 11.136], [10.426, 5.354, 6.487], [1.465, 5.712, 6.035], [1.238, 1.82, 11.702], [2.25, 9.305, 9.174], [2.702, 5.34, 8.312], [0.6, 5.081, 10.71], [10.083, 3.88, 5.93], [9.071, 3.469, 9.899], [9.359, 0.531, 8.657], [7.016, 2.098, 5.807], [4.957, 0.007, 5.908], [5.346, 5.989, 5.359], [6.513, 0.741, 8.277], [1.21, 9.049, 7.94], [5.143, 7.518, 5.968], [9.977, 2.309, 6.276], [6.838, 7.716, 10.372], [9.915, 9.476, 12.706], [0.899, 4.326, 14.062], [9.336, 6.486, 5.991], [7.905, 10.429, 8.296], [3.846, 0.426, 10.515], [2.366, 6.455, 7.186], [0.948, 1.643, 5.941], [5.834, 10.417, 12.192], [6.154, 1.184, 9.791], [7.331, 5.355, 7.056], [7.805, 7.796, 13.559], [8.602, 1.874, 5.467], [3.951, 3.586, 9.837], [1.222, 7.476, 7.731], [6.362, 3.542, 5.407], [3.753, 7.246, 6.832], [2.174, 0.802, 6.621], [5.562, 6.861, 11.002], [5.979, 4.816, 6.337], [10.334, 9.829, 8.216], [5.356, 10.391, 7.506], [4.13, 4.898, 8.934], [1.809, 9.721, 6.593], [4.881, 2.377, 11.906], [3.822, 3.502, 11.444], [3.577, 0.885, 5.801], [9.234, 0.906, 10.208], [3.603, 4.924, 12.148], [9.164, 7.065, 14.099], [8.545, 7.534, 8.186], [7.492, 5.558, 21.613], [2.218, 4.042, 19.235], [2.24, 6.678, 21.91], [8.535, 7.823, 17.389], [9.313, 2.514, 15.223], [9.242, 1.426, 21.911], [8.045, -0.025, 14.833], [7.49, 8.085, 21.421], [0.824, 2.006, 17.51], [3.99, 4.094, 23.01], [3.982, 2.837, 21.427], [5.74, 8.05, 23.373], [2.24, 1.429, 21.911], [8.472, 5.722, 14.742], [5.742, 6.676, 21.905], [3.989, 9.343, 23.008], [2.243, 5.244, 23.44], [3.752, 1.911, 17.572], [6.036, 9.315, 18.895], [0.487, 8.084, 21.424], [7.565, 0.499, 19.159], [4.022, 2.781, 19.348], [0.406, 2.88, 19.282], [5.743, 5.242, 23.434], [0.488, 2.835, 21.429], [0.711, 7.033, 17.796], [9.426, 5.937, 17.824], [5.741, 1.427, 21.91], [9.241, 2.799, 23.382], [2.238, 8.051, 23.379], [5.74, 10.491, 23.436], [2.241, 10.493, 23.438], [3.99, 0.312, 21.618], [7.49, 2.834, 21.426], [2.554, 2.341, 15.118], [0.609, 8.331, 19.334], [7.599, 1.72, 16.01], [0.657, 3.201, 15.687], [7.298, 3.898, 19.312], [5.333, 4.181, 19.113], [7.495, 5.679, 18.39], [0.49, 9.34, 23.008], [7.491, 9.339, 23.007], [9.241, 10.489, 23.438], [1.27, 0.89, 12.971], [2.17, 1.531, 19.759], [3.692, 7.182, 17.6], [2.13, 0.392, 17.903], [3.145, 4.665, 16.551], [7.491, 0.31, 21.62], [4.246, 3.101, 15.864], [7.483, 7.83, 19.19], [9.24, 8.048, 23.376], [9.523, 9.472, 16.335], [9.452, 4.272, 19.166], [7.492, 4.093, 23.006], [5.682, 6.94, 19.85], [9.239, 5.242, 23.436], [5.495, 4.488, 15.028], [0.491, 4.091, 23.013], [8.704, 9.432, 19.566], [5.739, 2.802, 23.378], [7.427, 2.591, 17.853], [0.491, 0.308, 21.618], [0.492, 5.557, 21.62], [2.239, 2.801, 23.383], [9.242, 6.676, 21.906], [3.982, 8.087, 21.424], [9.228, 1.624, 19.793], [3.989, 5.56, 21.619], [2.616, 6.806, 13.599], [9.437, 6.919, 19.725], [10.884, 4.66, 17.011], [4.214, 8.213, 19.261], [9.552, 0.884, 13.462], [6.131, 5.966, 12.225], [2.308, 0.265, 14.615], [0.363, 9.756, 17.887], [6.473, 5.953, 14.169], [2.26, 5.65, 18.02], [8.101, 0.212, 17.264], [5.78, 1.554, 19.817], [10.317, 2.535, 11.909], [1.558, 5.215, 12.495], [5.721, 1.714, 15.475], [7.972, 1.966, 12.213], [2.965, 9.742, 16.425], [5.476, 7.625, 14.857], [2.487, 9.426, 19.262], [10.21, 6.834, 12.804], [3.386, 9.171, 13.656], [0.316, 0.176, 15.339], [6.452, 9.379, 13.834], [3.5, 7.746, 15.5]]}, "notes_on_the_results": {"known_limit": "Where our DFT code holds a lanthanide's 4f shell in the core, it uses pslibrary's PAW files with an added f projector. That projector was set by agreement with VASP, so a repeat in VASP isn't wholly independent. "}, "run_times": ["melt and quench of 2 cells with the learned potential PET-MAD, 64 runs (166 atoms): 2,627 to 6,850 s each on 4 vCPUs (AMD EPYC, Intel Xeon).", "r²SCAN relaxation in our DFT code, 128 runs (166 atoms): 137 to 1,995 s each on 16 vCPUs (AMD EPYC, Intel Xeon).", "HSE06 single point in our DFT code, 4 runs (166 atoms): 693 to 1,357 s each on 16 vCPUs (AMD EPYC, Intel Xeon)."]}